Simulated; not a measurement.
{"step": "Si3H8* → SiH3SiHSiH3* + H*", "covered_by": "acac*, 4 in the cell, or 2.6 a nm²", "abbreviations": {"acac": "acetylacetonate, C5H7O2"}, "face": "CoSi(100)", "about": "Part of a network of reactions for the thermal atomic layer deposition of CoSi on itself. The slab was cut from the crystal at rev-vdW-DF2's lattice (a = 4.419 Å), and is 7.5 Å thick, with its lowest 50% of atoms held and Co and Si outermost. In rev-vdW-DF2 it had the lowest surface energy, by only 1 to 3%, of 29 endings of 6 low-index faces that aren't polar, each in its smallest cell, at chemical potentials midway between those of the film's equilibria with its two neighbouring solids. In rev-vdW-DF2's tests of this slab with Cl, CO and an adatom, a finer k-mesh than the energies' moved an energy of adsorption by up to 0.008 eV (0.5%), a wider cell (where the site was the same) by 0.005 eV (0.3%), and more held layers by 0.01 eV (0.7%), where the percentages are of those energies' mean size. The clean slab has no moment in rev-vdW-DF2, but r²SCAN+rVV10 has a magnetic state that is 20 meV an atom lower, which isn't used.", "method": "Plane-wave PAW DFT in our DFT code. rev-vdW-DF2 made the structures and vibrations, from starts that learned potentials proposed, and r²SCAN+rVV10, optB88-vdW and RPBE are single points on those structures. optB88-vdW is close kin to rev-vdW-DF2, so their agreement shows little. RPBE has no dispersion, so it binds large fragments too weakly, to the slab and to each other. A star marks what is adsorbed. Energies are electronic, with no zero-point energy unless they say so. PET-MAD ran with D3 dispersion. The slab is Co64Si64, with its lowest 64 atoms held, in a cell of 1.56 nm² by 25 Å, with a dipole correction. Its k-mesh is 2×2 shifted for structures and 2×2 shifted for energies, which are extrapolated from a Gaussian smearing of 0.2 eV. Each energy had a search for lower electronic states. rev-vdW-DF2's also tested for a magnet, and the other methods have spin only where it found one. In a bond or a structure the slab's atoms are marked (s) and the layer's (l), and z is from the slab's highest atom under the layer alone. Atoms count as bonded within 1.22 times the sum of their covalent radii plus 0.1 Å, and hollows of different stacking aren't told apart. Wavenumbers are with the slab held still, so by the reduced mass the stretch of a bond to one of its atoms is too low, by up to about half where that atom is much the lighter. The layer is held still too, so the stretch of a heavy atom's bond to one of its light atoms can be several times too low. The layer's copies are spectators, and whatever the equation names is added to them. Every structure has that same count, which stay whole on the slab but are arranged anew, and its energy is taken against the layer alone, as its own search arranged it, which needn't be the lowest way. What is added can squeeze the spectators into the rest of a small cell, which can cost more than on a wide face at this coverage. Only a metal atom that is added, bare or in a complex, may bond to spectators, and not if one of its ligands is their like. Any other bond to one counts as another species, and so as another step. Whether such a layer would form, or last at a process's temperature, isn't tested here. Each reactant and product is at its lowest found, in a cell of its own with the whole layer. But Si3H8* was sought by landing the free molecule, so a lower form may lie behind a barrier. A path may pass through such a form, and the values still count from the given one.", "the_layer_alone_in_rev-vdW-DF2": {"copies_by_their_bonds": {"C to 1 Co (×3); O to 1 Si (×2)": 1, "C to 1 Co (×2); O to 1 Si (×2)": 1, "C to 1 Co; C to 1 Co and 1 Si; O to 1 Si (×2)": 1, "O to 1 Co; O to 1 Si": 1}}, "search": "The learned potential PET-MAD began 18 scans and 40 guesses with the bonds half made, tried tops in 96 further arrangements of the spectators, and refined the lowest. DFT tried 1 of its lowest paths, and a lower one may exist. Moves between sites, of the spectators too, are taken to be faster than the step.", "known_errors": ["Against 15 barriers of small molecules on Ru, Rh, Ir and NiAl, derived from measurements (three are those of functionals that match molecular beams, one of them RPBE), the mean absolute error was 0.41 eV (46% of the mean size) in rev-vdW-DF2, 0.50 (55%) in r²SCAN+rVV10, 0.35 (39%) in optB88-vdW and 0.16 (18%) in RPBE. On average rev-vdW-DF2 put the 7 from the gas 0.56 eV (77%) too low, the 5 splittings on the surface 0.29 eV (31%) too low and the 3 recombinations 0.28 eV (22%) too high. In rev-vdW-DF2, 29 differences between them of over 0.2 eV (0.87 on average) were 58% off, and 86% had the right sign. So rev-vdW-DF2 missed our pass mark (0.2 eV and 25%, with differences under 50% off and 85% right in sign). RPBE met it. Trends between faces are barely tested. No measured case had a halogen, a precursor or a large ligand, or was on Mo or a silicide.", "That check is of clean faces. Among spectators only two values were checked, water's binding among O on Ru and CO's barrier to burning among O on Rh (with 0.44 of a layer, against the measured 0.5), and the mean absolute error was 0.18 eV (20% of the mean size) in rev-vdW-DF2, 0.33 (37%) in r²SCAN+rVV10, 0.18 (21%) in optB88-vdW and 0.27 (30%) in RPBE. These are too few for a pass.", "A lower arrangement may exist. A fragment that is no step's reactant has seldom had such a start.", "Of 161 random states and tops on covered faces, a search twice as long from another seed found one lower by over 0.1 eV for 29 (18%), by 1.12 eV at most, and only a higher one for 25. It found one for 1 of the 2 that had none.", "In 14 random cases with no spin in the narrower cells, VASP's r²SCAN+rVV10 gave the saddles' heights over their two ends within 0.008 eV of this program's on average (1.0% of their mean size), and 0.04 eV at worst."], "outcome": "The top is a saddle that was converged on DFT's forces, with a negative curvature along its mode. DFT relaxations from its two sides gave the structures before and after it. Those could stop at 0.05 eV/Å, so either may be a shelf and no true minimum.", "top_above_the_reactants_eV": {"covered": {"rev-vdW-DF2": 0.24, "r²SCAN+rVV10": 0.25, "optB88-vdW": 0.28, "RPBE": 0.27, "range": "0.04 eV, 15% of their mean size (0.04 eV without RPBE)"}, "clean": {"rev-vdW-DF2": 0.29, "r²SCAN+rVV10": 0.31, "optB88-vdW": 0.31, "RPBE": 0.31}}, "top_above_the_free_molecule_eV": {"covered": {"rev-vdW-DF2": -1.21, "r²SCAN+rVV10": -1.67, "optB88-vdW": -1.14, "RPBE": -0.03, "range": "1.64 eV, 162% of their mean size (0.53 eV without RPBE)", "signs": "too near zero to tell"}, "clean": {"rev-vdW-DF2": -3.18, "r²SCAN+rVV10": -3.7, "optB88-vdW": -2.84, "RPBE": -1.79}}, "top_above_the_products_eV": {"covered": {"rev-vdW-DF2": 0.41, "r²SCAN+rVV10": 0.34, "optB88-vdW": 0.17, "RPBE": 0.31, "range": "0.24 eV, 78% of their mean size (0.24 eV without RPBE)"}, "clean": {"rev-vdW-DF2": 0.7, "r²SCAN+rVV10": 0.73, "optB88-vdW": 0.62, "RPBE": 0.69}}, "reaction_energy_eV": {"clean": {"rev-vdW-DF2": -0.41, "r²SCAN+rVV10": -0.42, "optB88-vdW": -0.3, "RPBE": -0.38}}, "rise_of_the_top_from_the_clean_face_eV": {"rev-vdW-DF2": 1.97, "r²SCAN+rVV10": 2.02, "optB88-vdW": 1.7, "RPBE": 1.76, "range": "0.32 eV, 17% of their mean size (0.32 eV without RPBE)", "signs": "agree"}, "entrance": "PET-MAD pressed the molecule through the layer onto the slab and lifted it off in several ways, and DFT relaxed only the highest point of the lowest one or two, with the height of its centre held and springs that keep its bonds from stretching far, which can raise it. A point whose layer then moved by over 0.8 Å is passed over, so the easiest way in may be lower. It lay 5.7 Å from the slab, and at -0.15 eV against the free molecule in rev-vdW-DF2. So no clear barrier over the gas was seen, but the potential may hide one further in. The layer moved by up to 0.6 Å in that relaxation, so a point further in may lie higher.", "rates": {"about": "By transition-state theory, at kT/h over the highest in free energy of the top and the two sides, with no tunnelling, diffusion or count of equivalent paths. Where two fragments meet, a constant is per site, and is to be multiplied by both coverages. The adsorbate's atoms vibrate harmonically on a rigid slab, with imaginary modes and those under 50 cm⁻¹ raised to that, which understates the entropy of what is loosely bound. They leave out the layer's own vibrations and the entropy of its arrangements.", "°C": [200, 300, 400], "forward": {"rev-vdW-DF2_zero_point_change_to_the_top_eV": -0.06, "rev-vdW-DF2_prefactor_over_the_top_at_300_°C_per_s": "1.3e+13", "log10_rate_constant_per_s": {"rev-vdW-DF2": [11.1, 11.5, 11.8], "r²SCAN+rVV10": [11.0, 11.4, 11.7], "optB88-vdW": [10.8, 11.2, 11.6], "RPBE": [10.9, 11.3, 11.6], "range": [0.3, 0.3, 0.2], "range_without_RPBE": [0.3, 0.3, 0.2]}}, "backward": {"rev-vdW-DF2_zero_point_change_to_the_top_eV": -0.08, "rev-vdW-DF2_prefactor_over_the_top_at_300_°C_per_s": "2.2e+13", "log10_rate_constant_per_s": {"rev-vdW-DF2": [9.7, 10.4, 10.9], "r²SCAN+rVV10": [10.4, 11.0, 11.5], "optB88-vdW": [12.3, 12.6, 12.8], "RPBE": [10.7, 11.3, 11.7], "range": [2.6, 2.2, 1.9], "range_without_RPBE": [2.6, 2.2, 1.9]}}, "from_the_gas": {"about": "Of an ideal gas that is trapped at every collision, and then either leaves or takes this step, on 15 sites a nm². It assumes a free way to where the path begins, which may be a ready hole in the layer, so the real chance may be orders of magnitude lower.", "collisions_per_site_and_s_at_10_Pa": [8400.0, 7600.0, 7000.0], "log10_chance_per_collision_if_the_way_in_is_free": {"rev-vdW-DF2": [0.0, 0.0, 0.0], "r²SCAN+rVV10": [0.0, 0.0, 0.0], "optB88-vdW": [0.0, 0.0, 0.0], "RPBE": [-5.9, -6.0, -6.0], "range": [5.9, 6.0, 6.0], "range_without_RPBE": [0.0, 0.0, 0.0]}}}, "in_rev-vdW-DF2": {"apart": {"Si3H8*": "Si to 1 Co; H to 1 Co (×3); Si to 1 Co and 1 Si (×2)", "H*": "H to 2 Co", "SiH3SiHSiH3*": "Si to 1 Co; H to 1 Co (×3); Si to 2 Co and 3 Si; Si to 1 Co and 1 Si"}, "along_the_path": {"before": {"eV_against_the_top_on_the_structures_mesh": -0.25, "parting_Si5–H7_Å": 1.86, "bonded": "Si to 1 Co; H to 1 Co (×3); Si to 1 Co and 1 Si (×2)"}, "top": {"eV_against_the_top_on_the_structures_mesh": 0.0, "parting_Si5–H7_Å": 2.83, "bonded": "Si to 1 Co; H to 1 Co (×3); Si to 1 Co and 2 Si; Si to 1 Co and 1 Si"}, "after": {"eV_against_the_top_on_the_structures_mesh": -0.03, "parting_Si5–H7_Å": 3.07, "bonded": "Si to 1 Co; H to 1 Co (×2); Si to 1 Co and 2 Si; H to 2 Co; Si to 1 Co and 1 Si"}}, "at_the_top": {"bonds_to_the_slab_Å": {"Si1–Co(s)": [2.29], "H4–Co(s)": [1.52], "Si5–Co(s)": [2.28], "Si5–Si(s)": [2.48, 2.92], "H7–Co(s)": [1.55], "Si8–Co(s)": [2.28], "Si8–Si(s)": [2.39], "H11–Co(s)": [1.53]}, "own_bonds_Å": {"Si1–H2": 1.5, "Si1–H3": 1.51, "Si1–Si5": 2.41, "Si5–H6": 1.52, "Si5–Si8": 2.71, "Si8–H9": 1.5, "Si8–H10": 1.49, "Si8–H11": 1.8}, "bader_charge_e": -0.29, "bader_charges_e": {"Si1": 1.56, "Si5": 0.68, "Si8": 1.51}, "work_function_eV": {"the_layer_alone": 3.63, "with_it": 3.18}, "wavenumbers_cm-1": "451i 117 122 164 179 243 251 289 310 322 382 410 429 432 473 537 579 604 635 671 683 731 878 893 898 1707 1794 1835 1973 2030 2127 2142 2165", "to_the_nearest_spectators_Å": ["H6–H(l) 2.11", "H9–C(l) 2.69", "Si5–O(l) 2.84"], "structure_Å": "Si1 0.00 0.00 1.95; H2 -1.14 0.26 2.89; H3 0.91 -0.89 2.77; H4 -0.86 -1.57 1.24; Si5 1.30 2.02 1.74; H6 1.91 2.42 3.07; H7 3.85 2.44 0.58; Si8 -0.22 4.26 1.87; H9 0.89 4.72 2.75; H10 -1.38 3.93 2.75; H11 -0.58 5.94 1.34; Co(s) -0.62 -0.86 -0.08; Si(s) 0.89 0.72 -0.84; Si(s) 0.36 3.23 -0.20; Co(s) 2.51 2.24 -0.18; Co(s) -0.61 5.38 -0.08; H(l) 3.98 2.79 3.18; C(l) 1.76 7.03 3.86; O(l) 3.39 0.10 1.91"}}, "notes": ["Some of the clean face's values are from a cell of another width.", "The clean face's top is no saddle."], "doubts": ["Some of these results are doubtful; see the notes after them."], "notes_on_the_results": {"doubts": ["On PET-MAD 15 of 56 starts of Si3H8* broke up, so it may split where it reaches the slab, as most of those starts put it in a ready hole in the layer. Its state is only the lowest that stayed whole.", "In rev-vdW-DF2 2 of 4 starts of Si3H8* on the clean face didn't stay as they were. The lowest of those became SiH3SiH2SiH2* + H*, 0.19 eV above the given state, which may be short-lived.", "On PET-MAD 58 of 112 starts of Si3H8* on the clean face broke up, so it may split as it lands. Its state is only the lowest that stayed whole."]}, "run_times": ["a search for a fragment's layers with the learned potential PET-MAD (268 atoms): 9,609 s on 16 vCPUs (AMD EPYC).", "anneals by molecular dynamics, and relaxations with a learned potential, and not DFT (184 atoms): 136 s on one shared H100.", "relaxations with a learned potential, and not DFT (184 atoms): 2 s on one shared H100.", "rev-vdW-DF2 relaxation of a slab in our DFT code, 4 runs (184 atoms): 421 to 984 s each on 16 vCPUs (AMD EPYC).", "rev-vdW-DF2 single point on a slab in our DFT code, with a search for lower electronic states, 4 runs (184 to 195 atoms): 63 to 2,833 s each on 16 vCPUs (AMD EPYC, Intel Xeon).", "a search for a fragment's poses with the learned potential PET-MAD (139 atoms): 1,536 s on 16 vCPUs (AMD EPYC).", "a search for a step's saddles with the learned potential PET-MAD, 2 runs (139 to 195 atoms): 1,199 to 5,633 s each on 16 vCPUs (AMD EPYC, Intel Xeon).", "a search for a fragment's poses among spectators with the learned potential PET-MAD (195 atoms): 2,697 s on 16 vCPUs (AMD EPYC).", "rev-vdW-DF2 search for a saddle and its ends in our DFT code, with the learned potential PET-MAD choosing the steps (195 atoms): 722 s on 16 vCPUs (AMD EPYC).", "r²SCAN+rVV10 single point on a slab in our DFT code, with a search for lower electronic states, 2 runs (184 to 195 atoms): 225 to 247 s each on 16 vCPUs (AMD EPYC).", "optB88-vdW single point on a slab in our DFT code, with a search for lower electronic states, 2 runs (184 to 195 atoms): 78 to 102 s each on 16 vCPUs (AMD EPYC, Intel Xeon).", "RPBE single point on a slab in our DFT code, with a search for lower electronic states, 2 runs (184 to 195 atoms): 75 to 103 s each on 16 vCPUs (Intel Xeon).", "rev-vdW-DF2 force constants of an adsorbate by finite differences in our DFT code, 2 runs (195 atoms): 1,098 to 2,622 s each on 16 vCPUs (AMD EPYC, Intel Xeon)."]}